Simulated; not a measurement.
{"series": "Layers of chd* (chd is 1,3-cyclohexadiene, C6H8), on the faces of conductors", "what_changes": "the face", "about": "These values are gathered from the members' own records, and the series may have further members that aren't given here. A pair of members is compared in the methods that have both. The methods disagree on it if two put it in opposite orders, each by more than any stated margin, and it's otherwise too close to tell if one is within that margin. Signs are counted likewise. A percentage is null where the mean size is within the margin. Agreement between methods doesn't show that they're right.", "quantities": [{"quantity": "the rise in the mean energy of a copy from a lone one to 1.5 a nm², with the layer's energy taken as linear between the calculated counts, in eV", "methods_and_checks": ["Plane-wave PAW DFT. rev-vdW-DF2 made the structures and vibrations, from starts that learned potentials proposed, and r²SCAN+rVV10, optB88-vdW and RPBE are single points on those structures. optB88-vdW is close kin to rev-vdW-DF2, so their agreement shows little. RPBE has no dispersion, so it binds large fragments too weakly, to the slab and to each other. A star marks what is adsorbed. Energies are electronic, with no zero-point energy unless they say so. PET-MAD ran with D3 dispersion. Each layer is the lowest that was found with every copy whole and touching the slab, and with no atom of the slab over about 1.8 Å from its site. It has to repeat with the cell, so an order that doesn't fit is missed. Copies may not come within bonding distance, of about 1.25 single bonds, except by metal, Si or B atoms, or as bare P. Nothing here tests a layer against breaking up, or against a compound of the film. Against the 7 densest layers seen in vacuum on Ru and Rh, the mean absolute error was 0.10 of a layer (17% of the mean size) in rev-vdW-DF2, 0.14 (23%) in r²SCAN+rVV10, 0.10 (17%) in optB88-vdW and 0.08 (14%) in RPBE. Ours end where one more molecule binds by under 30 kT, partly at assumed temperatures, and Cl's and Br's were 56% and 31% too dense in rev-vdW-DF2, though slow sticking may limit the measured ones. Against 2 measured falls of binding with coverage on Ru, the mean absolute error was 0.18 eV (41% of the mean size) in rev-vdW-DF2, 0.15 (34%) in r²SCAN+rVV10, 0.18 (40%) in optB88-vdW and 0.07 (16%) in RPBE. So rev-vdW-DF2 met our pass mark (20% in the layers, and 0.2 eV and 50% in the falls). No measured case was of a large ligand, or on Mo or a compound."], "members": [{"member": "CsCl-type RuSi(110)", "rev-vdW-DF2": 0.15, "r²SCAN+rVV10": 0.17, "optB88-vdW": 0.14, "RPBE": 0.21}, {"member": "Ir(100)", "rev-vdW-DF2": 0.06, "r²SCAN+rVV10": 0.06, "optB88-vdW": 0.05, "RPBE": 0.1}, {"member": "Ir(111)", "rev-vdW-DF2": 0.11, "r²SCAN+rVV10": 0.13, "optB88-vdW": 0.1, "RPBE": 0.15}, {"member": "Ir(211)", "rev-vdW-DF2": 0.1, "r²SCAN+rVV10": 0.11, "optB88-vdW": 0.08, "RPBE": 0.18}, {"member": "Rh(100)", "rev-vdW-DF2": 0.11, "r²SCAN+rVV10": 0.1, "optB88-vdW": 0.1, "RPBE": 0.16}, {"member": "Rh(111)", "rev-vdW-DF2": 0.06, "r²SCAN+rVV10": 0.06, "optB88-vdW": 0.05, "RPBE": 0.11}, {"member": "Rh(211)", "rev-vdW-DF2": 0.05, "r²SCAN+rVV10": 0.06, "optB88-vdW": 0.04, "RPBE": 0.14}, {"member": "Ru(0001)", "rev-vdW-DF2": 0.19, "r²SCAN+rVV10": 0.21, "optB88-vdW": 0.16, "RPBE": 0.21}, {"member": "Ru(10-11)", "rev-vdW-DF2": 0.08, "r²SCAN+rVV10": 0.11, "optB88-vdW": 0.05, "RPBE": 0.06}, {"member": "Ru(10-15)", "rev-vdW-DF2": 0.15, "r²SCAN+rVV10": 0.17, "optB88-vdW": 0.13, "RPBE": 0.19}, {"member": "RuAl(100)", "rev-vdW-DF2": -0.04, "r²SCAN+rVV10": -0.04, "optB88-vdW": -0.05, "RPBE": 0.05}, {"member": "RuAl(110)", "rev-vdW-DF2": -0.03, "r²SCAN+rVV10": -0.04, "optB88-vdW": -0.04, "RPBE": 0.03}], "agreement": {"margin": 0.03, "all methods but RPBE": {"on_each_member's_sign": {"agree": 11, "disagree": 0, "too_close_to_tell": 1}, "on_each_pair's_order": {"agree": 46, "disagree": 0, "too_close_to_tell": 20}}, "all methods": {"on_each_member's_sign": {"agree": 10, "disagree": 1, "too_close_to_tell": 1}, "on_each_pair's_order": {"agree": 39, "disagree": 3, "too_close_to_tell": 24}}, "r²SCAN+rVV10 against rev-vdW-DF2": {"on_each_member's_sign": {"agree": 11, "disagree": 0, "too_close_to_tell": 1}, "on_each_pair's_order": {"agree": 52, "disagree": 0, "too_close_to_tell": 14}, "mean_difference": 0.00917, "mean_absolute_difference_as_percent_of_the_mean_size": 13.3, "mean_absolute_difference_in_changes_between_members_as_percent_of_their_mean_size": 19.2}, "optB88-vdW against rev-vdW-DF2": {"on_each_member's_sign": {"agree": 11, "disagree": 0, "too_close_to_tell": 1}, "on_each_pair's_order": {"agree": 46, "disagree": 0, "too_close_to_tell": 20}, "mean_difference": -0.015, "mean_absolute_difference_as_percent_of_the_mean_size": 15.9, "mean_absolute_difference_in_changes_between_members_as_percent_of_their_mean_size": 9.9}, "RPBE against rev-vdW-DF2": {"on_each_member's_sign": {"agree": 10, "disagree": 1, "too_close_to_tell": 1}, "on_each_pair's_order": {"agree": 42, "disagree": 0, "too_close_to_tell": 24}, "mean_difference": 0.05, "mean_absolute_difference_as_percent_of_the_mean_size": 56.6, "mean_absolute_difference_in_changes_between_members_as_percent_of_their_mean_size": 43.3}}}]}